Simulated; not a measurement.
{"formula": "C30H30Gd2N2O16", "space_group": "P-1", "property": "Mössbauer parameters", "of": {"nucleus": "155Gd"}, "method": {"name": "r²SCAN+rVV10", "program": "dft", "known_error": "In our tests its isomer shifts missed 17 measured ones by 0.02 mm/s on average, of a range of 0.7."}, "notes": ["The parameters are for atoms at rest. Velocities are for the γ ray of 86.5 keV. The coupling is eQVzz, for the ground level's tabulated quadrupole moment Q of +1270 mb (Stone, IAEA, INDC(NDS)-0833, 2021).", "The isomer shift is against a source in SmPd₃, from the density at the nucleus by a straight line that is fitted to the measured shifts of 17 sites. Thirteen of those sites are in closely related silicides, and none is in an oxide. In our tests on three metals, Vzz was 0.4 to 1.6 times the measured one.", "Spin–orbit coupling is left out, which can move the gradients at and beside Gd. In our tests it moved some heavy elements' by next to nothing, and Bi's in Bi₂Se₃ by over half.", "The gradients are those of the magnetic state, whose order, uneven filling of the orbitals or slight distortion can give a site a gradient or an asymmetry that the structure's symmetry forbids.", "Where the asymmetry is near 1, the signs and Vzz's axis say little.", "The remaining notes are on the crystal's structure and ground state.", "The gap in r²SCAN+rVV10 is typically 20 to 30% too narrow, by our tests.", "r²SCAN+rVV10 can choose the wrong magnetic order, or give one to a crystal that really has none."], "caution": "The crystal's structure or ground state is in some doubt; see the notes after the results.", "values": {"sites": {"Gd": {"isomer_shift_mm_per_s": 0.57, "quadrupole_coupling_mm_per_s": -2.28, "Vzz_1e21_V_per_m2": -5.18, "asymmetry": 0.95, "Vzz_axis": "at 64° to its shortest bond (to O)"}}}, "structure": {"cell": {"a": 8.661, "b": 10.228, "c": 10.666, "alpha": 62.43, "beta": 70.75, "gamma": 82.2}, "sites": [["N", "2i", 0.1371, 0.2311, 0.2807], ["H", "2i", 0.1028, 0.8494, 0.6139], ["H", "2i", 0.0447, 0.3192, 0.8995], ["H", "2i", 0.0072, 0.129, 0.5092], ["H", "2i", 0.0607, 0.6947, 0.5939], ["H", "2i", 0.0757, 0.4054, 0.6161], ["H", "2i", 0.0738, 0.1427, 0.1619], ["H", "2i", 0.1341, 0.1522, 0.7313], ["H", "2i", 0.2273, 0.4108, 0.6675], ["H", "2i", 0.2855, 0.1812, 0.1096], ["H", "2i", 0.2385, 0.6354, 0.9681], ["H", "2i", 0.2885, 0.9563, 0.8874], ["H", "2i", 0.1938, 0.0256, 0.2773], ["H", "2i", 0.3524, 0.3507, 0.156], ["H", "2i", 0.4665, 0.742, 0.6974], ["H", "2i", 0.5221, 0.9457, 0.7446], ["Gd", "2i", 0.3688, 0.5648, 0.3433], ["C", "2i", -0.014, 0.2021, 0.4028], ["C", "2i", 0.0229, 0.3991, 0.9429], ["C", "2i", 0.0761, 0.0852, 0.8488], ["C", "2i", 0.0868, 0.8904, 0.0861], ["C", "2i", 0.1336, 0.5776, 0.9815], ["C", "2i", 0.1563, 0.4758, 0.9244], ["C", "2i", 0.1621, 0.9764, 0.935], ["C", "2i", 0.1797, 0.7693, 0.1751], ["C", "2i", 0.1744, 0.1398, 0.2034], ["C", "2i", 0.2425, 0.3316, 0.2512], ["C", "2i", 0.3237, 0.4461, 0.8466], ["C", "2i", 0.4395, 0.7669, 0.4411], ["C", "2i", 0.483, 0.8548, 0.6112], ["C", "2i", 0.4718, 0.8863, 0.4726], ["C", "2i", 0.5121, 0.9681, 0.6379], ["O", "2i", 0.1097, 0.6889, 0.3124], ["O", "2i", 0.1799, 0.4566, 0.5848], ["O", "2i", 0.2191, 0.4009, 0.3258], ["O", "2i", 0.3255, 0.7477, 0.1131], ["O", "2i", 0.3419, 0.3624, 0.7839], ["O", "2i", 0.3755, 0.8008, 0.3405], ["O", "2i", 0.4455, 0.5047, 0.8422], ["O", "2i", 0.4752, 0.6337, 0.5156]], "relaxed_in": "r²SCAN+rVV10", "starting_structure": "a measured one from the Crystallography Open Database"}, "ground_state": {"method": "r²SCAN+rVV10", "program": "dft", "energy_above_hull_meV_per_atom": 147, "magnetic_order": "ferromagnetic", "kind_of_order_is_decided_in_this_method": false}, "notes_on_the_results": {"notes": ["No hyperfine field is given, since in our tests at Eu and Gd its contact part was 3 to 8 times the whole measured field.", "The remaining notes are on the crystal's structure and ground state.", "Its volume ends 6% smaller than in the measured structure from which it began.", "The magnetic order is undecided, since the lowest states are too close to rank with confidence."]}, "run_times": {"this_property": ["r²SCAN+rVV10 single point with electric field gradients (80 atoms, 60 k-points, spin-polarised): 4.3 min on 16 vCPUs (AMD EPYC)."]}}